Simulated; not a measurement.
{"formula": "Cu2CdGeSe3S", "space_group": "Cm", "property": "point defect", "of": {"defect": "N on S's site"}, "method": {"name": "HSE06 supercell at one k-point, with the atoms held where r²SCAN left them after a search in PBEsol, and corrected for its size", "program": "VASP 6.6.1, with our DFT code for the band gap and the permittivities, our DFT code for the step to the valence-band top, and pydefect 0.10.1 for the correction", "known_error": "Only two deep acceptors' levels were checked, which were 0.06 and 0.13 eV deeper than measured. Any check of this hybrid's levels against measurement, here or in the notes, used r²SCAN's step from the supercell's highest filled level to the valence-band top. None was repeated with the hybrid's own step, which is used here. That step is calculated in our DFT code, and is taken to be the same in VASP."}, "notes": ["Only the nearest neighbours are listed, so longer bonds may be left out.", "The remaining notes are on the crystal's structure and ground state.", "r²SCAN puts Cu's and Ag's filled d levels too high, so such a compound's gap is typically 0.6 to 1.1 eV too narrow, and can close."], "caution": "Some of these results are doubtful; see the notes after them.", "structure": {"cell": {"a": 8.054, "b": 8.074, "c": 6.76, "beta": 126.05}, "sites": [["Cu", "4b", 0, 0.2356, 0], ["Cd", "2a", 0.4869, 0, 0.4781], ["Ge", "2a", 0.9993, 0, 0.4831], ["Se", "2a", 0.6307, 0, 0.2102], ["Se", "4b", 0.1311, 0.2315, 0.757], ["S", "2a", 0.0929, 0, 0.2239]], "relaxed_in": "r²SCAN", "starting_structure": "a calculated one from the Open Quantum Materials Database"}, "values": {"host_band_gap_eV": 1.02, "stable_charges": [0, -1], "transition_levels": [{"charges": "0/-1", "above_valence_band_eV": null, "below_conduction_band_eV": null}]}, "ground_state": {"method": "r²SCAN", "program": "our DFT code", "energy_above_hull_meV_per_atom": 9, "magnetic_order": "none"}, "notes_on_the_results": {"notes": ["Charges from +1 to −1 were calculated, in a supercell of 48 atoms whose images lie 10.5 Å apart. There, at one mean-value k-point, away from Γ, VASP relaxed ten defect structures with PBEsol, and then, with r²SCAN, the best at each charge that the defect held. A relaxation stops, often at its first step in the second functional, once it is predicted to gain under 4 meV more in the first or 8 meV in the second, and that gain is counted. One that runs out of steps may have up to 50 meV left. The size correction (after Kumagai and Oba) uses a static permittivity of 11.6 to 12.0 by axis, from our DFT code's perturbation theory with r²SCAN. That functional gives this crystal a direct gap of only 0.30 eV, so the permittivity is a rough one, from a coarse k-mesh that avoids the points of high symmetry.", "VASP then ran HSE06 on two of the defect's structures and on the perfect cell, with the atoms held. Those are the states that were stable in r²SCAN or might become so, and the hybrid hasn't tested any other charge. The valence-band top is the perfect cell's highest level, moved by HSE06's own step from its k-point to the true top, and the gap of 1.0 eV is HSE06's by our DFT code. The step from the perfect cell's highest filled level to the valence-band top is 0.19 eV, by two HSE06 runs in our DFT code on r²SCAN's structures: the perfect supercell at its one k-point, and the crystal's own cell on a k-mesh. Having only one k-point shifts that level, usually downwards through the exact exchange, and counting the step from it cancels that error.", "A carrier is widely spread in the hybrid. In so small a cell its exchange with itself and the size correction then make its level too deep, so that isn't settled. In our tests such acceptors came out 0.15 to 0.35 eV deeper than measured.", "As the Fermi level rises through the gap, the defect's charge goes from 0 to −1. (0/−1) isn't settled, and came out 0.19 eV above the valence-band top and 0.83 eV below the conduction-band bottom. No positive state was found to be stable in the gap.", "Counting from the valence-band top, the study from r²SCAN's energies, in the same gap, has (0/−1) shallow, about 0.043 eV from the valence-band top by a hydrogen-like model.", "At a charge of −1, it has 1 Ge at 1.83 Å, 2 Cu at 1.96 Å and 1 Cd at 2.23 Å, where S had 2 Cu at 2.27 Å, 1 Ge at 2.28 Å and 1 Cd at 2.57 Å. At a charge of 0, with one unpaired electron and 41% of the atoms' spin on two Cu and one N, it has 1 Ge at 1.84 Å, 2 Cu at 1.95 Å and 1 Cd at 2.23 Å, where S had 2 Cu at 2.27 Å, 1 Ge at 2.28 Å and 1 Cd at 2.57 Å.", "At a charge of 0 a carrier has a wide orbital, which in so small a cell gains up to 0.12 eV too much by exchange with itself, so it may be bound that much less."]}, "run_times": {"this_property": ["Our DFT code, r²SCAN single point (8 atoms, 60 k-points): 16 s on 4 vCPUs (Intel Xeon Platinum 8175M).", "Our DFT code, HSE06 single point with band energies (8 atoms, 80 k-points, bands at 1 k-point): 80 s on 16 vCPUs (AMD EPYC).", "Our DFT code, r²SCAN single point with band energies (8 atoms, 5×5×5 k-mesh, bands at 4 k-points): 15 s on 4 vCPUs (AMD EPYC).", "Our DFT code, r²SCAN DFPT permittivity and Born charges with their ground state (8 atoms, 48 k-points): 2.5 min on 16 vCPUs (AMD EPYC).", "Our DFT code, r²SCAN DFPT Γ-point phonons with their ground state (8 atoms, 48 k-points): 15 min on 16 vCPUs (AMD EPYC).", "pydefect, finite-size charge corrections, 10 runs: 2 s each on 4 vCPUs, summing to 20 s.", "Our DFT code, HSE06 single point of the perfect supercell for the step to the valence-band top (48 atoms, 1 k-point): 20 s on 16 vCPUs (Intel Xeon).", "Our DFT code, HSE06 single point with band edges for the step to the valence-band top (8 atoms, 125 k-points): 50 s on 16 vCPUs (Intel Xeon).", "Its runs, timed or not, include those on the perfect crystal, and the semilocal search for the defect's structures."]}}